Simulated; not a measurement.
{"formula": "NH4ScAs2O7", "space_group": "P2_1/c", "property": "relaxed structure and formation energy", "method": {"name": "r²SCAN", "program": "dft", "known_error": "On oxides and halides in our tests, it missed measured formation enthalpies by 0.07 eV per atom and volumes by 1% on average. Its competing phases and elements may have used any of our builds. Put on one zero, their energies agreed within 0.13 meV per atom in nine of ten, but about one magnetic run in fifty ended in another state."}, "notes": ["The hull is built from a list of measured and predicted phases of these elements, in the same method. Most of those were relaxed by a learned potential and then loosely by DFT, which in a few left the potential's cell as it was.", "In our tests the cohesive energies of 22 transition metals missed by 0.4 eV per atom on average, and a compound carries its elements' errors in proportion.", "The formation energy leaves out zero-point energy, which matters with so much hydrogen, and in our tests those of compounds rich in N–H bonds lay 0.06 to 0.19 eV per atom below their measured enthalpies.", "A label such as H1 counts that element's sites, in the structure's order.", "The gap in r²SCAN is typically 20 to 30% too narrow, by our tests."], "caution": "Some of these results are doubtful; see the notes after them.", "structure": {"cell": {"a": 7.826, "b": 10.795, "c": 8.851, "beta": 107.8}, "sites": [["N", "4e", 0.1793, 0.1552, 0.0542], ["H", "4e", 0.1075, 0.1221, 0.1264], ["H", "4e", 0.0989, 0.2122, -0.0314], ["H", "4e", 0.2113, 0.08, -0.0023], ["H", "4e", 0.2967, 0.1964, 0.1214], ["Sc", "4e", 0.238, 0.6055, 0.2591], ["As", "4e", 0.1321, 0.5937, 0.8298], ["As", "4e", 0.4411, 0.6332, 0.6915], ["O", "4e", 0.0054, 0.5153, 0.2749], ["O", "4e", 0.0822, 0.7315, 0.741], ["O", "4e", 0.1467, 0.5964, 0.019], ["O", "4e", 0.306, 0.6121, 0.5075], ["O", "4e", 0.3435, 0.5493, 0.8156], ["O", "4e", 0.3582, 0.0691, 0.776], ["O", "4e", 0.4591, 0.7199, 0.2565]], "relaxed_in": "r²SCAN", "before_relaxation": {"source": "a measured one from the Crystallography Open Database", "space_group": "P2_1/c", "cell": {"a": 7.842, "b": 10.656, "c": 8.765, "beta": 106.81}, "sites": [["N", "4e", 0.1734, 0.1773, 0.0531], ["H", "4e", 0.109, 0.132, 0.109], ["H", "4e", 0.124, 0.235, 0.005], ["H", "4e", 0.222, 0.128, 0.016], ["H", "4e", 0.275, 0.213, 0.113], ["Sc", "4e", 0.237, 0.6011, 0.262], ["As", "4e", 0.1364, 0.592, 0.8316], ["As", "4e", 0.4426, 0.6363, 0.6906], ["O", "4e", 0.0012, 0.5145, 0.2775], ["O", "4e", 0.0866, 0.7331, 0.7487], ["O", "4e", 0.1467, 0.5903, 0.021], ["O", "4e", 0.3123, 0.61, 0.5086], ["O", "4e", 0.3468, 0.5508, 0.8164], ["O", "4e", 0.3539, 0.0771, 0.775], ["O", "4e", 0.4546, 0.7147, 0.2517]]}}, "values": {"formation_energy_eV_per_atom": -1.536, "energy_above_hull_meV_per_atom": 20, "cohesive_energy_eV_per_atom": 4.45, "band_gap_eV": 4.66, "gap_is_direct": false, "least_direct_gap_eV": 4.73, "density_g_per_cm3": 3.03, "volume_Å3_per_atom": 11.87, "magnetic_order": "none", "dimensions_of_bonding": 3, "is_polar": false, "nearest_neighbours_Å": {"N–H": 1.02, "As–O": 1.64, "Sc–O": 2.03}, "neighbours": {"N": "4 H (1 at 1.02 and 3 at 1.03 Å)", "H1, H2 and H4": "1 N at 1.03 Å, facing 1 O at 1.83 to 1.97 Å (N–H···O 149 to 162°)", "H3": "1 N at 1.02 Å, facing 1 O at 2.19 Å (N–H···O 149°)", "Sc": "6 O at 2.03 to 2.13 Å [ScO₆ octahedron, angles 84 to 100°]", "As1 and As2": "4 O at 1.64 to 1.77 Å [AsO₄ tetrahedron, angles 103 to 115°]", "O1, O2, O3, O4, O6 and O7": "1 As at 1.64 to 1.68 Å and 1 Sc at 2.03 to 2.13 Å (As–O–Sc 125 to 164°)", "O5": "2 As at 1.76 and 1.77 Å (120° apart)"}, "lowest_mixture_of_other_formulas": [{"formula": "ScAsO4·H2O", "space_group": "P-1", "share_of_atoms": 0.3, "formation_energy_eV_per_atom": -2.001, "structure_is_by_analogy": true}, {"formula": "As2O3", "space_group": "P2_1/c", "share_of_atoms": 0.25, "formation_energy_eV_per_atom": -1.265, "structure_is_from": "the Materials Project"}, {"formula": "Sc(OH)3", "space_group": "R-3", "share_of_atoms": 0.233, "formation_energy_eV_per_atom": -2.062, "structure_is_from": "the Materials Project"}, {"formula": "H2O", "space_group": "Cmc2_1", "share_of_atoms": 0.15, "formation_energy_eV_per_atom": -1.045, "structure_is_from": "the Materials Project"}, {"formula": "N2", "space_group": "Pa-3", "share_of_atoms": 0.067, "formation_energy_eV_per_atom": -0.016, "structure_is_from": "the Materials Project"}], "energy_above_that_mixture_meV_per_atom": 20}, "measured": ["The calculation began from the structure of COD 8100155 (Zeitschrift für Kristallographie - New Crystal Structures 219, 207, 2004).", "Measured: volume 11.69 Å³/atom (293 K, diffraction)."], "notes_on_the_results": {"notes": ["DFT reaches this structure both by itself and after a learned potential has taken the relaxation's first steps. No distortion of lower symmetry was looked for, except any that an order of spins or orbitals brings, so the crystal may be unstable against one.", "Through its 6 O, Sc shares corners with 6 As. Through its 4 O, each As shares corners with 3 Sc and 1 As (As–O–As 120°). That count leaves out N.", "The formation energy is relative to N₂ molecules, H₂ molecules, hcp Sc (ferromagnetic in r²SCAN, unlike the real metal; the moments lower that metal by about 40 meV per Sc atom), black As (not its usual form) and O₂ molecules.", "Learned potentials relaxed some other structures of this formula and put them higher, and DFT didn't calculate them, so one may still be lower.", "The relaxed crystal is itself among the listed phases, one from the Materials Project, and the Materials Project or the COD lists a sample in its space group.", "No moments survive from a start with parallel spins.", "The band gap is indirect, from the zone-boundary point k = (0.5, 0, 0) to Γ. The least direct gap lies at Γ. Here k is in the reciprocal axes of the conventional cell."]}, "run_times": {"relaxation_and_ground_state": ["The learned potential PET-MAD, first guess at the structure, which DFT may not use (60 atoms): 17 s on 4 vCPUs (Intel Xeon).", "r²SCAN single point, 2 runs (60 atoms, 16 k-points, spin-polarised): 69 to 72 s each on 4 vCPUs (Intel Xeon).", "r²SCAN relaxation, 2 runs (60 atoms): 6 s (16 k-points, 12 steps) and 7 s (12 k-points, 11 steps) on one H100 GPU.", "r²SCAN relaxation (60 atoms, 8 k-points, 5 steps): 37 s on 4 vCPUs (AMD EPYC 9R14).", "r²SCAN relaxation (60 atoms, 60 k-points, 2 steps): 23 s on 16 vCPUs (Intel Xeon).", "r²SCAN single point with band energies, 2 runs (60 atoms, 16 k-points): 17 s (bands at 25 k-points) and 36 s (bands at 63 k-points) on 16 vCPUs (AMD EPYC).", "Together these used 33 vCPU-minutes and 13 s of an H100."]}}